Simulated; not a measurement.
{"formula": "Sr2MgIr", "space_group": "R3m", "property": "orbital make-up of the electronic states", "method": {"name": "r²SCAN+rVV10, with Löwdin's projections of the states", "program": "our DFT code", "known_error": "In our tests on 61 crystals, our DFT code and VASP agreed within 0.05 eV on a centre and 1 point on a share nine times in ten, but another choice of orbitals often changes a share by 10 to 60% of itself, and typically moves a centre by 0.1 eV, or by 0.3 for an early metal's d and 0.7 for a metal's p."}, "notes": ["Our DFT code projects the states on free atoms' orbitals, made orthogonal by Löwdin's method, and our own script averages over energy, so counts and shares are approximate.", "A shell's centre is the mean energy of the middle 80% of its filled states, over all its element's atoms, and its marks are the means around their 10% and 90% points. Its count includes its share of the bonds, so a formally empty shell has one too.", "Energies are from the Fermi level, and states are counted down to −12 eV. A shell may have gaps between its marks, so its centre is a mean and needn't be a level. Weight in a distant band can pull a mark far out, and the centre too.", "Densities of states are of both spins, and are converged to about 5%, except beside narrow peaks and in dips. Those at the Fermi level are averaged over about 0.1 eV, so beside a steep edge they take in its tail.", "The empty d shell of Sr is projected on for the shares, and not for the counts.", "The d shell of Sr is wide enough to take in part of the neighbours' states, so its weight at the Fermi level can be too high.", "These states are calculated without spin–orbit coupling, which would split Ir 5d."], "caution": "Some of these results are doubtful; see the notes after them.", "values": {"filled_shells": {"Ir 5d": {"electrons_per_atom": 8.9, "centre_eV": -1.83, "lower_mark_eV": -2.5, "upper_mark_eV": -1.3}}, "states_at_the_fermi_level_per_eV_per_atom": 0.65, "mean_states_per_eV_per_atom_in_ranges_from_the_fermi_level": {"−1.5 to 0 eV": 0.61, "−0.3 to 0 eV": 0.55, "0 to 0.3 eV": 0.67, "0 to 1.5 eV": 0.79}, "shares_at_the_fermi_level_percent": {"Sr 4d": 45, "Ir 5d": 14, "the rest": 40}, "states_at_the_fermi_level_per_eV_per_atom_of_its_element": {"Sr 4d": 0.59, "Ir 5d": 0.38}}, "structure": {"cell": {"a": 4.485, "c": 23.562}, "sites": [["Sr", "3a", 0, 0, 0], ["Sr", "3a", 0, 0, 0.1693], ["Mg", "3a", 0, 0, 0.4179], ["Ir", "3a", 0, 0, 0.7516]], "relaxed_in": "r²SCAN+rVV10", "starting_structure": "a calculated one from the Alexandria database"}, "ground_state": {"method": "r²SCAN+rVV10", "program": "our DFT code", "energy_above_hull_meV_per_atom": 73, "magnetic_order": "none"}, "notes_on_the_results": {"notes": ["Within 1.5 eV of the Fermi level the density of states, per eV and atom and averaged over about 0.1 eV, is highest (2.49) at the lower end of that range. Within 1.5 eV of the Fermi level it is lowest (0.22) at −0.65 eV.", "The rest of the states lies in shells that aren't named, such as most elements' outer s, or in no orbital, as between the atoms. At the Fermi level it is so large that the named shells are a poor description. Most metals' empty p shells aren't projected on, so their neighbours' counts and shares take in part of that weight."]}, "run_times": {"this_property": ["Our DFT code, r²SCAN+rVV10 single point with density of states, 2 runs (4 atoms, 9×9×9 k-mesh, 17×17×17 k-mesh for the density of states): 25 s each on 16 vCPUs (AMD EPYC).", "Of these, the runs added for the analysis of the shells (methods run: r²SCAN+rVV10) used 6.7 vCPU-minutes.", "Of these, the runs added for the analysis of the Fermi level (methods run: r²SCAN+rVV10) used 6.7 vCPU-minutes.", "A calculation may also rest on runs that weren't added for it."]}}